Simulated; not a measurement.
{"title": "The residual resistivity of Ta (bcc) with Zr on sites of Ta, 12.0 for each 100 of all its sites", "composition, at.%": {"Ta": 88.0, "Zr": 12.0}, "the perfect crystal": "Ta (bcc), Im-3m (229)", "series": ["The residual resistivity of Ta (bcc) with Zr on sites of Ta", "The residual resistivity of Ta (bcc) with defects, about 12 for each 100 of all the crystal's sites", "The residual resistivity of metals with Zr on sites of the host, about 12 for each 100 of all the crystal's sites"], "method": "The Kubo–Greenwood formula, summed by our own script on the levels and velocities of plane-wave PAW DFT in VASP 6.6.1, in r²SCAN, PBEsol and LDA, all on structures that PBEsol relaxed at 400 eV on 2×2×2 k-points. Each method has one self-consistent run on each cell, on 8 other inequivalent k-points, at 400 eV, with a Gaussian smearing of 0.1 eV and the PBE PAW datasets Zr_sv and Ta. The runs have no spin, and no moments were tried. A periodic cell conducts perfectly by itself, so each one's conductivity, as a mean over directions, was summed with an added scattering rate η of 0.1 to 0.5 eV (a Lorentzian's half width), and fitted to 1/(ρ + aη) + cη. The result is the cells' mean ρ, and the extrapolation is our own. The atoms are at rest, so it leaves out phonons, as well as grain boundaries, surfaces, spin–orbit coupling and localisation beyond the cell.", "structures found by": "Three supercells of different shapes each had 200 Ta sites. In each, 24 random Ta atoms were replaced by Zr. Each cell was shaken and relaxed on the learned potential PET-MAD, and PBEsol then relaxed its atoms and its cell. The disorder is frozen in, and wasn't annealed. We didn't calculate whether the crystal would hold so much, or would hold it in this form, so a real film may instead have other defects, clusters or a second phase.", "our tests": "We compared about 680 of our results with about 3 defects for each 100 sites, in PBEsol, with the dilute limit by another method and program, which they needn't match exactly. In hosts with ample carriers, about 530 defects with no spin gave a median of 0.99 times that limit, with four fifths between 0.78 and 1.22 times, and all between 0.3 and 2.5. Another 70 weak scatterers, whose limit is under 5 µΩ·cm, gave 0.8 to 2.3 times, and 34 that were run with spin 0.2 to 1.9. In semimetals and other hosts with few carriers, 46 gave 0.1 to 3.3 times. That leaves out the cases that we call unresolved and ten whose guests lay in another place, and no larger amount was compared. The functionals share these errors, so their spread is no bound on them.", "lab check": "This method narrowly passed its lab check on crystals. r²SCAN (or PBEsol, for three with moments) was off by a factor of 1.32 on average, where our limit for passing is 1.35, against the measured residual resistivities of 21 crystals with 2 to 26% of vacancies or solutes. It gave 0.6 to 1.3 times the measured value, but 3.5 times for one nitride whose perfect crystal is unstable. It put in the right order all ten pairs that differ only in amount, and whose measured values differ by over 20%. None had interstitials or exchanged atoms, and none was of NiAl, TiN, Ru, Mo, Rh or Ir.", "doubts": ["Spin–orbit coupling, which these values lack, raised the resistivity of a lone defect of their sort by 19% in our other runs."], "results": {"r²SCAN": {"the residual resistivity, in µΩ·cm": 12.2, "the same from each cell alone, µΩ·cm": [12.5, 13.0, 11.0], "the same from η of 0.2 to 0.6 eV, µΩ·cm": 12.7, "the same for the perfect crystal, which should give zero, µΩ·cm": 0.0, "states at the Fermi level, per eV and atom": 1.3, "the perfect crystal's states there": 1.2}, "PBEsol": {"the residual resistivity, in µΩ·cm": 10.5, "the same from each cell alone, µΩ·cm": [10.8, 11.2, 9.7], "the same from η of 0.2 to 0.6 eV, µΩ·cm": 11.0, "the same for the perfect crystal, which should give zero, µΩ·cm": 0.0, "states at the Fermi level, per eV and atom": 1.4, "the perfect crystal's states there": 1.3}, "LDA": {"the residual resistivity, in µΩ·cm": 9.9, "the same from each cell alone, µΩ·cm": [10.1, 10.4, 9.2], "the same from η of 0.2 to 0.6 eV, µΩ·cm": 10.3, "the same for the perfect crystal, which should give zero, µΩ·cm": 0.0, "states at the Fermi level, per eV and atom": 1.4, "the perfect crystal's states there": 1.3}}, "the methods' range, as % of their mean": 21, "the resistivity over the number of defects for each 100 of all the sites, µΩ·cm": {"r²SCAN": 1.0, "PBEsol": 0.88, "LDA": 0.83}, "each element's rough share of the states at the Fermi level within the atoms' spheres, in r²SCAN, %": {"Ta": 91, "Zr": 9}, "the relaxed cells, in PBEsol": {"density, g/cm³": 15.7, "the perfect crystal's density, g/cm³": 17.1, "swelling over the perfect crystal with as many sites, % by volume (unsure by 0.5 points or more)": 2.7, "the largest principal strain of any cell against the perfect crystal, at equal volumes, % (unsure by up to 2 points)": 0.4, "rms move of the atoms from their sites, Å": 0.07, "shortest and typical distance from an atom of the first element to the nearest of the second, Å": {"Zr–Zr": [2.89, 3.1], "Zr–Ta": [2.78, 2.88], "Ta–Ta": [2.69, 2.8]}}, "the first cell": {"vectors, Å": [[-3.312, -6.613, -13.188], [3.303, -13.239, 6.603], [-14.85, -1.66, 4.936]], "atoms, Å": [["Zr", -1.72, -14.91, -8.25], ["Zr", -13.18, -13.21, -6.62], ["Zr", -13.2, -19.88, 0.05], ["Zr", -9.87, -16.56, -3.3], ["Zr", -14.85, -14.89, -1.64], ["Zr", -9.87, -9.92, -6.57], ["Zr", -1.69, -8.26, -8.23], ["Zr", -0.02, -13.27, -3.31], ["Zr", -6.59, -16.53, 3.3], ["Zr", 0.0, -13.25, -0.03], ["Zr", -14.86, -8.21, -1.65], ["Zr", -13.2, -9.95, -0.01], ["Zr", -3.31, -6.6, -3.29], ["Zr", -3.3, -13.25, 3.28], ["Zr", -13.22, -9.91, 3.24], ["Zr", -11.54, -11.6, 4.95], ["Zr", -3.31, -6.61, -0.02], ["Zr", -6.6, -13.22, 6.6], ["Zr", -9.9, -6.61, 3.3], ["Zr", -6.6, -6.62, 3.31], ["Zr", -1.67, -1.65, -1.67], ["Zr", -9.94, -13.27, 9.94], ["Zr", -6.57, -9.93, 6.62], ["Zr", -1.65, -8.27, 4.94], ["Ta", -9.9, -19.87, -3.28], ["Ta", -8.12, -18.27, -4.88], ["Ta", -6.62, -16.59, -6.56], ["Ta", -6.58, -19.88, -3.27], ["Ta", -4.98, -18.23, -4.91], ["Ta", -3.33, -16.63, -6.51], ["Ta", -1.69, -18.21, -4.91], ["Ta", -14.87, -14.87, -4.96], ["Ta", -14.93, -18.17, -1.57], ["Ta", -13.2, -16.58, -3.3], ["Ta", -11.61, -14.86, -4.89], ["Ta", -9.88, -13.24, -6.58], ["Ta", -8.18, -11.59, -8.24], ["Ta", -6.61, -9.92, -9.88], ["Ta", -4.98, -8.27, -11.52], ["Ta", -11.5, -18.18, -1.61], ["Ta", -8.16, -14.82, -4.93], ["Ta", -6.62, -13.2, -6.56], ["Ta", -4.98, -11.57, -8.24], ["Ta", -3.35, -9.93, -9.92], ["Ta", -8.21, -18.26, -1.61], ["Ta", -6.59, -16.55, -3.28], ["Ta", -4.98, -14.89, -4.93], ["Ta", -3.35, -13.16, -6.51], ["Ta", -1.72, -11.54, -8.26], ["Ta", -4.96, -18.22, -1.63], ["Ta", -3.35, -16.58, -3.27], ["Ta", -1.78, -14.96, -4.92], ["Ta", -0.05, -16.52, -3.26], ["Ta", -16.52, -9.91, -6.58], ["Ta", -14.78, -8.34, -8.24], ["Ta", -14.86, -11.58, -4.93], ["Ta", -13.19, -9.93, -6.57], ["Ta", -11.57, -8.26, -8.27], ["Ta", -13.18, -13.21, -3.31], ["Ta", -11.53, -11.59, -4.88], ["Ta", -8.23, -8.24, -8.26], ["Ta", -6.62, -6.62, -9.88], ["Ta", -13.12, -16.64, 0.0], ["Ta", -11.56, -14.89, -1.64], ["Ta", -9.88, -13.25, -3.29], ["Ta", -8.22, -11.61, -4.91], ["Ta", -6.61, -9.91, -6.59], ["Ta", -4.98, -8.26, -8.22], ["Ta", -3.41, -6.62, -9.88], ["Ta", -11.49, -18.2, 1.67], ["Ta", -9.87, -16.55, 0.0], ["Ta", -8.21, -14.87, -1.62], ["Ta", -6.6, -13.23, -3.28], ["Ta", -4.99, -11.57, -4.93], ["Ta", -3.38, -9.94, -6.57], ["Ta", -8.25, -18.24, 1.62], ["Ta", -6.61, -16.56, -0.01], ["Ta", -4.98, -14.9, -1.64], ["Ta", -3.35, -13.24, -3.29], ["Ta", -1.76, -11.52, -4.94], ["Ta", -3.33, -16.56, -0.01], ["Ta", -1.75, -14.96, -1.65], ["Ta", -0.01, -16.55, -0.02], ["Ta", -14.76, -8.28, -4.93], ["Ta", -13.18, -6.63, -6.59], ["Ta", -14.86, -11.67, -1.66], ["Ta", -13.14, -9.96, -3.31], ["Ta", -11.56, -8.24, -4.9], ["Ta", -9.89, -6.63, -6.58], ["Ta", -13.12, -13.18, 0.01], ["Ta", -11.49, -11.61, -1.69], ["Ta", -9.88, -9.92, -3.28], ["Ta", -8.23, -8.23, -4.91], ["Ta", -6.61, -6.62, -6.6], ["Ta", -4.98, -4.96, -8.23], ["Ta", -13.12, -16.63, 3.28], ["Ta", -11.52, -14.91, 1.63], ["Ta", -9.88, -13.25, -0.02], ["Ta", -8.24, -11.59, -1.65], ["Ta", -6.62, -9.92, -3.3], ["Ta", -5.0, -8.28, -4.96], ["Ta", -3.36, -6.58, -6.56], ["Ta", -9.88, -16.55, 3.29], ["Ta", -8.25, -14.87, 1.6], ["Ta", -6.61, -13.24, -0.01], ["Ta", -4.98, -11.58, -1.64], ["Ta", -3.35, -9.91, -3.29], ["Ta", -1.69, -8.34, -4.93], ["Ta", -4.96, -14.89, 1.57], ["Ta", -3.32, -13.24, -0.03], ["Ta", -1.75, -11.53, -1.66], ["Ta", -0.08, -10.02, -3.31], ["Ta", -1.66, -14.96, 1.61], ["Ta", 1.66, -14.92, 1.66], ["Ta", -16.55, -6.58, -3.33], ["Ta", -13.15, -6.58, -3.32], ["Ta", -11.5, -8.23, -1.67], ["Ta", -9.88, -6.6, -3.3], ["Ta", -8.23, -5.0, -4.98], ["Ta", -13.15, -13.23, 3.2], ["Ta", -11.44, -11.65, 1.62], ["Ta", -9.89, -9.93, -0.03], ["Ta", -8.26, -8.27, -1.65], ["Ta", -6.62, -6.61, -3.29], ["Ta", -5.0, -4.93, -4.97], ["Ta", -11.54, -14.91, 4.92], ["Ta", -9.86, -13.29, 3.25], ["Ta", -8.23, -11.59, 1.63], ["Ta", -6.61, -9.93, -0.02], ["Ta", -5.05, -8.33, -1.65], ["Ta", -1.68, -4.86, -4.95], ["Ta", -9.9, -16.54, 6.58], ["Ta", -8.3, -14.88, 4.94], ["Ta", -6.6, -13.23, 3.29], ["Ta", -4.99, -11.56, 1.61], ["Ta", -3.32, -9.91, -0.01], ["Ta", -1.58, -8.33, -1.66], ["Ta", -4.91, -14.92, 5.0], ["Ta", -1.66, -11.53, 1.62], ["Ta", -0.03, -9.96, 0.01], ["Ta", -1.63, -14.93, 4.98], ["Ta", -0.04, -13.22, 3.26], ["Ta", 1.65, -11.62, 1.69], ["Ta", -14.83, -4.96, -1.67], ["Ta", -14.93, -8.17, 1.64], ["Ta", -13.16, -6.57, 0.02], ["Ta", -11.56, -4.98, -1.63], ["Ta", -11.49, -8.21, 1.58], ["Ta", -9.88, -6.6, -0.01], ["Ta", -8.22, -4.98, -1.61], ["Ta", -6.62, -3.31, -3.31], ["Ta", -9.87, -9.9, 3.24], ["Ta", -8.24, -8.34, 1.58], ["Ta", -6.61, -6.62, 0.0], ["Ta", -5.04, -4.89, -1.65], ["Ta", -3.35, -3.32, -3.33], ["Ta", -11.55, -14.91, 8.18], ["Ta", -9.88, -13.3, 6.61], ["Ta", -8.31, -11.58, 4.88], ["Ta", -6.59, -9.95, 3.28], ["Ta", -4.96, -8.34, 1.63], ["Ta", -1.58, -4.87, -1.65], ["Ta", -8.25, -14.96, 8.26], ["Ta", -4.89, -11.54, 4.9], ["Ta", -3.32, -9.95, 3.26], ["Ta", -1.63, -8.29, 1.65], ["Ta", -0.01, -6.56, 0.01], ["Ta", -3.27, -13.24, 6.6], ["Ta", -1.62, -11.57, 4.97], ["Ta", 0.0, -10.01, 3.22], ["Ta", -0.04, -13.23, 6.64], ["Ta", 1.63, -11.61, 4.96], ["Ta", -14.81, -4.97, 1.61], ["Ta", -13.19, -6.6, 3.29], ["Ta", -11.56, -4.92, 1.62], ["Ta", -9.9, -3.3, -0.01], ["Ta", -13.26, -9.9, 6.62], ["Ta", -11.6, -8.31, 4.99], ["Ta", -8.25, -4.87, 1.6], ["Ta", -6.6, -3.29, 0.0], ["Ta", -11.56, -11.6, 8.18], ["Ta", -9.89, -9.91, 6.63], ["Ta", -8.25, -8.42, 4.94], ["Ta", -4.96, -4.9, 1.65], ["Ta", -3.32, -3.33, 0.03], ["Ta", -8.37, -11.6, 8.27], ["Ta", -4.87, -8.29, 4.94], ["Ta", -3.32, -6.59, 3.25], ["Ta", -1.64, -4.93, 1.66], ["Ta", 0.04, -3.31, 0.04], ["Ta", -0.01, -6.53, 3.23], ["Ta", -13.21, -3.3, 3.29], ["Ta", -13.2, -6.61, 6.59], ["Ta", -11.61, -4.88, 4.95], ["Ta", -9.89, -3.3, 3.29], ["Ta", -8.22, -1.67, 1.67], ["Ta", -8.24, -4.83, 4.93], ["Ta", -6.57, -3.29, 3.3], ["Ta", -4.94, -1.66, 1.65], ["Ta", -3.38, -6.66, -13.12]]}, "run_times": ["relaxations with the learned potential PET-MAD, and not DFT, 4 runs (200 atoms): 30 to 104 s each on 4 vCPUs (AMD EPYC).", "PBEsol relaxation, in VASP, 8 runs (200 atoms): 259 to 4,061 s each on 32 vCPUs (AMD EPYC, Intel Xeon).", "r²SCAN single point with optical matrix elements, in VASP, 6 runs (200 atoms): 2,871 to 6,524 s each on 32 vCPUs (AMD EPYC, Intel Xeon).", "PBEsol single point with optical matrix elements, in VASP, 6 runs (200 atoms): 925 to 3,812 s each on 32 vCPUs (AMD EPYC, Intel Xeon).", "LDA single point with optical matrix elements, in VASP, 6 runs (200 atoms): 1,363 to 3,080 s each on 32 vCPUs (AMD EPYC, Intel Xeon)."]}